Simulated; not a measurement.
{"formula": "NaPuO2", "space_group": "C2/c", "property": "relaxed structure and formation energy", "method": {"name": "r²SCAN+U (U = 1 eV on Pu)", "program": "dft", "known_error": "On 18 oxides and halides of Np and Pu in our tests, each left out of the fit of its elements' energies, it missed measured formation enthalpies by 0.04 eV per atom on average, but, partly against estimated enthalpies, it put some halides 0.05 to 0.27 too low."}, "notes": ["A learned potential took the relaxation's first steps, and DFT finished it. No distortion of lower symmetry was looked for, except any that an order of spins or orbitals brings, so the crystal may be unstable against one.", "The values with spin–orbit coupling rest on a further run, with no atom moved and the spins started along c. All the others leave it out.", "The hull is built from a list of measured and predicted phases of these elements, in the same method. Most of those were relaxed by a learned potential and then loosely by DFT, which in a few left the potential's cell as it was.", "The energies of the metals with a U, and of O₂, F₂ and Cl₂, each have a shift that is fitted to measured formation enthalpies.", "The density takes Pu's mass number as 244.", "A label such as Na1 counts that element's sites, in the structure's order.", "The formation energy is relative to bcc Na, Pu's fitted energy and O₂'s fitted energy.", "Our list of phases has no other structure of this formula, so none was compared.", "The moments on plutonium are the spins alone, without the orbital moment, which opposes the spin and is usually as large or larger. The real moments on plutonium, and their order, may be quite different, or they may vanish. With five 5f electrons plutonium's real moment is about 1 μB at most, and with six it is zero, so a larger spin here doesn't mean a larger real moment.", "Plutonium has no stable isotope, so this crystal is radioactive.", "The formation energy isn't corrected for spin–orbit coupling.", "In our tests on NpO₂ and PuO₂, the gap in r²SCAN+U was 0.9 to 1.4 eV too narrow (against the measured gaps in McCleskey et al., J. Appl. Phys. 113, 013515, 2013).", "With spin–orbit coupling a gap in r²SCAN+U is usually too narrow, so it needn't be nearer the real one than the gap without.", "r²SCAN+U can choose the wrong magnetic order, or give one to a crystal that really has none."], "caution": "Some of these results are doubtful; see the notes after them.", "values": {"formation_energy_eV_per_atom": -2.803, "energy_above_hull_meV_per_atom": 0, "band_gap_eV": 1.05, "gap_is_direct": false, "least_direct_gap_eV": 1.1, "density_g_per_cm3": 8.23, "volume_Å3_per_atom": 15.08, "magnetic_order": "ferromagnetic", "kind_of_order_is_decided_in_this_method": true, "net_moment_μB_per_formula_unit": 5.0, "band_gap_with_spin_orbit_eV": 0.79, "dimensions_of_bonding": 3, "is_polar": false, "nearest_neighbours_Å": {"Pu–O": 2.37, "Na–O": 2.44}, "neighbours": {"Na1": "6 O (2 at 2.44, 2 at 2.48 and 2 at 2.82 Å) [NaO₆ octahedron, uneven bonds, angles 83 to 97°]", "Na2": "6 O (2 at 2.44, 2 at 2.49 and 2 at 2.81 Å) [NaO₆ octahedron, uneven bonds, angles 82 to 98°]", "Pu1": "6 O (2 at 2.37, 2 at 2.38 and 2 at 2.39 Å) [PuO₆ octahedron, angles 84 to 96°]", "Pu2": "6 O (2 at 2.37, 2 at 2.38 and 2 at 2.40 Å) [PuO₆ octahedron, angles 82 to 99°]", "O1": "3 Pu (2 at 2.37 and 1 at 2.38 Å) and 3 Na (1 at 2.48, 1 at 2.49 and 1 at 2.82 Å)", "O2": "3 Pu (1 at 2.38, 1 at 2.39 and 1 at 2.40 Å) and 3 Na (2 at 2.44 and 1 at 2.81 Å)"}, "shortest_distances_of_other_pairs_Å": {"Na–Na": 3.24, "Na–Pu": 3.4, "Pu–Pu": 3.47}, "lowest_mixture_of_other_formulas": [{"formula": "Na2PuO3", "space_group": "C2/c", "share_of_atoms": 0.5, "formation_energy_eV_per_atom": -2.634, "structure_is_by_analogy": true}, {"formula": "Pu2O3", "space_group": "Ia-3", "share_of_atoms": 0.417, "formation_energy_eV_per_atom": -3.512, "structure_is_from": "the Materials Project"}, {"formula": "Na", "share_of_atoms": 0.083}], "energy_above_that_mixture_meV_per_atom": -23}, "structure": {"cell": {"a": 6.798, "b": 13.663, "c": 6.195, "beta": 122.97}, "sites": [["Na", "4e", 0, 0.069, 0.25], ["Na", "4e", 0, 0.3059, 0.25], ["Pu", "4e", 0, 0.5573, 0.25], ["Pu", "4e", 0, 0.817, 0.25], ["O", "8f", 0.2298, 0.4376, 0.208], ["O", "8f", 0.2472, 0.1877, 0.2104]], "relaxed_in": "r²SCAN+U (U = 1 eV on Pu)", "before_relaxation": {"source": "a calculated one from the Open Quantum Materials Database", "space_group": "C2/c", "cell": {"a": 6.806, "b": 13.726, "c": 6.176, "beta": 123.32}, "sites": [["Na", "4e", 0, 0.0691, 0.25], ["Na", "4e", 0, 0.3059, 0.25], ["Pu", "4e", 0, 0.5573, 0.25], ["Pu", "4e", 0, 0.817, 0.25], ["O", "8f", 0.2328, 0.4378, 0.2153], ["O", "8f", 0.248, 0.1875, 0.2149]]}}, "notes_on_the_results": {"notes": ["Through its 6 O, each Na shares edges with 5 Na and 7 Pu, and corners with 2 Na (Na–O–Na 170°) and 4 Pu. Through its 6 O, each Pu shares edges with 7 Na and 5 Pu, and corners with 4 Na and 2 Pu (Pu–O–Pu 169°).", "The relaxed crystal is itself among the listed phases, one from OQMD.", "The gap depends on the magnetic order: on the k-points of the final runs in r²SCAN+U, an order with opposed spins at +2.2 meV per Pu has a gap about 0.4 eV wider than the given order's.", "An order of the f orbitals shifts atoms by up to 0.03 Å, which is averaged out in the structure that is given. Before that averaging, Pu1 has 6 O (2 at 2.36, 2 at 2.39 and 2 at 2.40 Å).", "Occupations of the f shells' natural orbitals, out of 1 for each spin, with U = 1 eV on Pu: Pu1, majority 0.99 × 3, 0.98, 0.97, 0.09, 0.08 and minority 0.05 × 2, 0.04, 0.02 × 3, 0.00; Pu2, majority 0.99 × 3, 0.98, 0.97, 0.09, 0.08 and minority 0.06, 0.05, 0.04, 0.02 × 3, 0.00. These 5f orbitals are found without spin–orbit coupling, which would mix them, so the real states are combinations of them.", "The electrons with a U may settle in several states, and this is the lowest that a search found in this cell. The orbitals with a U have less symmetry than the starting structure, and the atoms were free to follow.", "The band gap is indirect, from a point near k = (0.25, 1, −0.11) to Γ. Both edges of the gap belong to the majority spin. The least direct gap within one spin lies at Γ. Here k is in the reciprocal axes of the conventional cell."]}, "run_times": {"relaxation_and_ground_state": ["The learned potential PET-OMat, first guess at the structure, which DFT may not use (16 atoms): 9 s on 4 vCPUs (Intel Xeon).", "r²SCAN+U single point, 14 runs (16 atoms, spin-polarised): from 75 s (3×3×3 k-mesh, light settings) to 4.8 min (40 k-points) on 4 vCPUs (Intel Xeon), summing to 43 min.", "r²SCAN+U single point, 7 runs (32 atoms, spin-polarised, light settings): from 68 s (18 k-points) to 2.7 min (16 k-points) on 16 vCPUs (Intel Xeon), summing to 13 min.", "r²SCAN+U search for the lowest filling of the orbitals, 3 runs (16 atoms, 20 k-points, spin-polarised, light settings): 1.8 to 9.1 min each on 4 vCPUs (Intel Xeon), summing to 16 min.", "r²SCAN+U relaxation, 7 runs (spin-polarised): from 85 s (16 atoms, 40 k-points, 2 steps) to 12 min (16 atoms, 90 k-points, 9 steps) on 16 vCPUs, summing to 52 min.", "r²SCAN+U single point with band energies, 3 runs (16 atoms, spin-polarised): from 52 s (36 k-points, bands at 17 k-points) to 3.7 min (192 k-points, bands at 21 k-points) on 16 vCPUs, summing to 5.9 min.", "r²SCAN+U+SOC single point with band energies, 2 runs (16 atoms, 36 k-points): 3.1 min (bands at 17 k-points) and 31 min (with a search for the band edges over many further k-points) on 16 vCPUs.", "Together these used 32 vCPU-hours."]}}